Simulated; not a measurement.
{"formula": "KLi3PbO4", "space_group": "P-1", "property": "Seebeck coefficient against doping and temperature", "of": {"carriers": "holes"}, "method": {"name": "Boltzmann equation at a constant relaxation time, on HSE06's bands with spin–orbit coupling, as our own script fitted them to its levels and r²SCAN's", "program": "The DFT code and BoltzTraP2 26.3.1", "known_error": "In our only tests with gaps over 1 eV in r²SCAN, on three oxides and TiCoSb, whose gaps reach 2.2 eV, it fell short of all 14 measured coefficients, typically by a third."}, "notes": ["BoltzTraP2 interpolated the bands from 401 k-points that symmetry leaves distinct, and misses further points near the edges by about 2 meV.", "Each mass is that of one parabolic band with as many holes and the same conductivity or Seebeck coefficient.", "The values without an axis are for grains of all orientations side by side. In so low a symmetry the axes are the conductivity's principal ones, which are found anew at each doping and temperature.", "While one sign of carrier conducts, the coefficient depends on how the relaxation time changes with energy, and not on its length. The second set of values has scattering in proportion to the density of states, which in doped crystals missed measurements by more, nearly always falling short, and sometimes had the wrong sign.", "Doping only moves the Fermi level in the static crystal's bands, which is crude at 10²¹ per cm³. Phonon drag and polarons are left out, and whether the crystal can be so doped or so heated isn't calculated.", "The remaining notes are on the crystal's structure and ground state.", "The gap in r²SCAN is typically 20 to 30% too narrow, by our tests."], "caution": "Some of these results are doubtful; see the notes after them.", "values": {"net_doping_per_cm3": [1e+18, 1e+19, 1e+20, 1e+21], "seebeck_coefficient_microvolt_per_K": {"300 K": [721, 523, 326, 141], "600 K": [789, 591, 392, 196], "900 K": [822, 623, 425, 227]}, "seebeck_coefficient_with_scattering_by_density_of_states_microvolt_per_K": {"300 K": [667, 469, 274, 102], "600 K": [753, 555, 357, 166], "900 K": [793, 595, 397, 201]}, "seebeck_coefficient_by_axis_microvolt_per_K": {"best conducting": {"300 K": [710, 512, 315, 136], "600 K": [785, 586, 389, 195], "900 K": [820, 622, 424, 226]}, "second": {"300 K": [744, 545, 347, 149], "600 K": [795, 596, 398, 197], "900 K": [821, 623, 424, 224]}, "third": {"300 K": [733, 534, 338, 153], "600 K": [794, 596, 398, 199], "900 K": [828, 630, 432, 234]}}, "conductivity_over_relaxation_time_1e18_per_ohm_m_s": {"300 K": [0.0094, 0.094, 0.93, 8.4], "600 K": [0.0072, 0.072, 0.71, 6.6], "900 K": [0.0056, 0.056, 0.56, 5.2]}, "conductivity_over_relaxation_time_by_axis_1e18_per_ohm_m_s": {"best conducting": {"300 K": [0.018, 0.18, 1.7, 15], "600 K": [0.013, 0.13, 1.2, 12], "900 K": [0.0097, 0.097, 0.97, 9.1]}, "second": {"300 K": [0.0074, 0.074, 0.74, 7.4], "600 K": [0.0063, 0.063, 0.63, 5.9], "900 K": [0.005, 0.05, 0.49, 4.6]}, "third": {"300 K": [0.0032, 0.032, 0.32, 3.0], "600 K": [0.0026, 0.026, 0.26, 2.5], "900 K": [0.0021, 0.021, 0.21, 2.0]}}, "fermi_level_below_the_valence_band_top_eV": {"300 K": [-0.16, -0.1, -0.03, 0.04], "600 K": [-0.37, -0.25, -0.13, 0.0], "900 K": [-0.6, -0.42, -0.24, -0.05]}, "conductivity_mass_in_electron_masses": {"300 K": [3.0, 3.0, 3.0, 3.4], "600 K": [3.9, 3.9, 4.0, 4.3], "900 K": [5.0, 5.0, 5.1, 5.4]}, "seebeck_mass_in_electron_masses": {"300 K": [5.8, 5.8, 5.8, 5.6], "600 K": [4.9, 4.9, 4.9, 4.6], "900 K": [4.2, 4.2, 4.2, 4.0]}, "highest_power_factor_over_relaxation_time_1e10_W_per_m_K2_s": {"300 K": 17, "600 K": 25, "900 K": 27}, "doping_at_that_power_factor_per_cm3": {"300 K": 7e+20, "600 K": 1e+21, "900 K": 1e+21}, "seebeck_coefficient_at_that_power_factor_microvolt_per_K": {"300 K": 164, "600 K": 196, "900 K": 227}, "gap_of_these_bands_eV": 3.01}, "structure": {"cell": {"a": 5.934, "b": 5.919, "c": 6.942, "alpha": 71.9, "beta": 73.08, "gamma": 88.25}, "sites": [["K", "2i", 0.011, 0.4888, 0.25], ["Li", "2i", 0.1279, 0.0514, 0.0927], ["Li", "2i", 0.1644, 0.0661, 0.5531], ["Li", "2i", 0.4607, 0.6834, 0.8452], ["Pb", "2i", 0.4936, 0.2435, 0.7037], ["O", "2i", 0.1719, 0.8807, 0.3657], ["O", "2i", 0.2328, 0.9397, 0.8327], ["O", "2i", 0.3281, 0.3446, 0.9702], ["O", "2i", 0.3615, 0.3622, 0.4353]], "relaxed_in": "r²SCAN", "starting_structure": "a measured one from the Crystallography Open Database"}, "ground_state": {"method": "r²SCAN", "program": "dft", "energy_above_hull_meV_per_atom": 0, "magnetic_order": "none"}, "notes_on_the_results": {"notes": ["The bands are r²SCAN's, corrected by a fit to HSE06's own levels at 67 k-points. Near the edges the fit misses a point that is left out of it by about 22 meV, on average.", "The bands have a gap of 3.01 eV, against a gap of 2.11 eV in r²SCAN with spin–orbit coupling.", "Within 0.3 eV of their top, the valence bands have maxima at the zone-boundary point k = (0.5, 0, 0.5) (one valley) and at a point near k = (0.08, 0.11, 0.32) (2 valleys, 0.14 eV lower). Here k is in the reciprocal axes of the conventional cell. Near the valence band's top the fit misses one of HSE06's own levels by 66 meV, so a valley there may be only the fit's, and the holes' masses and coefficients may be well off. Valleys with a barrier of under 15 meV between them count as one.", "The highest power factor is sought among the dopings of 10¹⁷ to 10²¹ per cm³ that give the coefficient the carriers' own sign, and leave the Fermi level within 0.5 eV of the gap. At 600 and 900 K it is still rising at one of those limits."]}, "run_times": {"this_property": ["r²SCAN+SOC single point with band energies, 8 runs (18 atoms, 48 k-points): from 10 s (bands at 7 k-points) to 41 s (bands at 81 k-points) on 16 vCPUs, summing to 3.7 min.", "Gaussian-process model of a hybrid's correction to the bands, 5 runs: 2 to 5 s each on 4 vCPUs (AMD EPYC), summing to 18 s.", "HSE06+SOC single point with band energies, 4 runs (18 atoms, 18 k-points, light settings): from 53 s (bands at 13 k-points) to 1.8 min (bands at 18 k-points) on 16 vCPUs (AMD EPYC), summing to 4.6 min.", "BoltzTraP2, band interpolation and Boltzmann transport (18 atoms, 12 bands, 401 irreducible k-points): 12 s on 4 vCPUs (AMD EPYC).", "BoltzTraP2, band interpolation and search for valleys (18 atoms, 12 bands, 401 irreducible k-points): 7 s on 4 vCPUs (AMD EPYC).", "Together these used 2.3 vCPU-hours."]}}